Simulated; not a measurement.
{"formula": "CsRbPdF6", "space_group": "P3m1", "property": "effective masses", "method": {"name": "r²SCAN without spin–orbit coupling or phonons, as the bare bands' conductivity masses, averaged over each edge's carriers at 300 K", "program": "The DFT code and BoltzTraP2 26.3.1"}, "notes": ["A carrier's mass is the harmonic mean over directions.", "The distance to the next band is the least at one k-point, among the states within 0.1 eV of the edge.", "Values are capped at 50 mₑ. A heavier mass is only rough, and the interpolation's noise can make it far too light.", "The remaining notes are on the crystal's structure and ground state.", "In our tests on compounds of Rh, Ir, Pd, Pt or Au with oxygen or a halogen, the gap in r²SCAN was typically 30 to 50% narrower than HSE06's, which may itself be too wide."], "caution": "Some of these results are doubtful; see the notes after them.", "structure": {"cell": {"a": 6.061, "c": 4.941}, "sites": [["Cs", "1a", 0, 0, 0], ["Rb", "1b", "1/3", "2/3", 0.4221], ["Pd", "1c", "2/3", "1/3", 0.6981], ["F", "3d", 0.5132, 0.4868, 0.9112], ["F", "3d", 0.8185, 0.1815, 0.4817]], "relaxed_in": "r²SCAN", "starting_structure": "a calculated one from the Alexandria database"}, "values": {"electron_mass_mₑ": 9.5, "electron_masses_by_direction_mₑ": {"in the ab plane": 6.8, "along c": "over 50"}, "electron_density_of_states_mass_mₑ": 15, "effective_density_of_conduction_states_at_300_K_per_cm3": 1.5e+21, "conduction_bottom_at": "M", "distance_to_the_next_conduction_band_eV": 0.04, "hole_mass_mₑ": 12, "hole_masses_by_direction_mₑ": {"in the ab plane": 28, "along c": 5.9}, "hole_density_of_states_mass_mₑ": 21, "effective_density_of_valence_states_at_300_K_per_cm3": 2.4e+21, "valence_top_at": "H", "distance_to_the_next_valence_band_eV": 0.0}, "ground_state": {"method": "r²SCAN", "program": "dft", "energy_above_hull_meV_per_atom": 8, "magnetic_order": "none"}, "notes_on_the_results": {"notes": ["Electrons, whose edge lies at M: 6.76 mₑ in the ab plane and 51 along c, with a harmonic mean of 9.52. Their density-of-states mass, with all bands and valleys, is 15.3 mₑ. At the edge's own wavevector, the next band lies 0.21 eV higher. Among the states within 0.1 eV of the edge, that vertical distance falls to about 0.04 eV."], "on_the_method": {"known_error": "We have no test on bands as narrow as its electrons' and holes', whose masses depend strongly on the functional, and whose real carriers often hop as small polarons."}}, "run_times": {"this_property": ["r²SCAN single point with band energies (9 atoms, 80 k-points, bands at 53 k-points): 8 s on 4 vCPUs (AMD EPYC).", "r²SCAN single point with band energies, 3 runs (9 atoms, 80 k-points): from 9 s (bands at 241 k-points) to 10 s (bands at 320 k-points) on 16 vCPUs, summing to 28 s.", "BoltzTraP2, band interpolation and Boltzmann transport (9 atoms, 5 bands, 254 irreducible k-points): 4 s on 4 vCPUs (AMD EPYC).", "Together these used 8.3 vCPU-minutes."]}}